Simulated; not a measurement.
{"formula": "NbP", "space_group": "I4_1md", "property": "dilute substitutional solute", "of": {"solute": "Bi"}, "method": {"name": "r²SCAN supercell, relaxed in a fixed cell and corrected for its strain", "program": "dft", "known_error": "In pure non-magnetic metals, plain r²SCAN missed 22 measured heats of solution by 0.13 eV on average and up to 0.5, 32 changes of volume by 0.6 Å³ and up to 3.8, with transition metals' the worst, and 18 bindings with a vacancy by 0.07 eV and up to 0.2, and all three heats at saturation were 0.3 to 0.7 eV too high; no compound was checked."}, "notes": ["One atom of Bi took the place of one of P or Nb in a supercell of 48 atoms that repeats every 9.4 Å, and the atoms were relaxed in the fixed cell. Each of two unlike sites was calculated.", "No site between the atoms was calculated. Each relaxation kept its starting symmetry, so a lower form with less would have been missed. Zero-point motion and the entropy of vibrations are left out."], "caution": "Some of these results are doubtful; see the notes after them.", "values": {"replaces": "P", "heat_of_solution_from_its_element_eV": 2.39, "chemical_potential_of_the_replaced_atom_for_that_heat_from_its_element_eV": -1.6, "heat_of_solution_at_saturation_eV": 2.39, "change_of_volume_Å3_per_solute_atom": 13.5}, "structure": {"cell": {"a": 3.34, "c": 11.449}, "sites": [["Nb", "4a", 0, 0, 0], ["P", "4a", 0, 0, 0.4171]], "relaxed_in": "r²SCAN", "starting_structure": "a calculated one from the Materials Project"}, "ground_state": {"method": "r²SCAN", "program": "dft", "energy_above_hull_meV_per_atom": 0, "magnetic_order": "none"}, "notes_on_the_results": {"notes": ["Its heat of solution on P is 2.39 eV, counted from rhombohedral Bi (space group R-3m). That is for the growth of the host that favours the solute most, with a chemical potential, counted from the element at 0 K, of −1.60 eV for P, in equilibrium with solid Nb₅P₃ from the Materials Project. It would be 3.75 eV on Nb, in the growth that favours each. None of the compounds of Bi that were calculated would form first in that growth, so the heat at saturation is the same. The higher that is, the less dissolves.", "Relaxing moves the nearest atoms: 6 Nb by 0.16 Å outwards on average. By the cell's stress and the host's bulk modulus, each atom of Bi would swell the crystal by 13.5 Å³, or 84% of a mean atom's volume. For the fixed cell's strain, 0.09 eV has been taken off its energy there. For so large a misfit, larger cells changed the heats by up to 0.2 eV in our tests. No moment was put on the solute.", "Only the neutral solute was calculated. The host's bands only touch or overlap slightly, so the real crystal may have a gap, and a charged solute may then cost less.", "The remaining notes are on the crystal's structure and ground state.", "The ground state's bands, in r²SCAN, touch or overlap only slightly, and that functional can close a real gap."]}, "run_times": {"this_property": ["Choice of a supercell: 3 s on 16 vCPUs (AMD EPYC).", "r²SCAN single point, 7 runs: from 11 s (4 atoms, 2,304 k-points) to 1.8 min (48 atoms, 192 k-points) on 16 vCPUs (AMD EPYC), summing to 5.5 min.", "r²SCAN relaxation in a fixed cell, 4 runs (48 atoms, 3×3×3 k-mesh): from 23 s (4 steps) to 38 s (6 steps) on 16 vCPUs (AMD EPYC), summing to 2.1 min.", "Together these used 2.0 vCPU-hours.", "Its runs, timed or not, include those on the perfect crystal, but not any shared ones behind its elements' energies and its competing phases."]}}